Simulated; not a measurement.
{"formula": "Ba2PtAu2", "space_group": "C2/m", "property": "orbital make-up of the electronic states", "method": {"name": "r²SCAN, with Löwdin's projections of the states", "program": "our DFT code", "known_error": "In our tests on 61 crystals, our DFT code and VASP agreed within 0.05 eV on a centre and 1 point on a share nine times in ten, but another choice of orbitals often changes a share by 10 to 60% of itself, and typically moves a centre by 0.1 eV, or by 0.3 for an early metal's d and 0.7 for a metal's p."}, "notes": ["Our DFT code projects the states on free atoms' orbitals, made orthogonal by Löwdin's method, and our own script averages over energy, so counts and shares are approximate.", "A shell's centre is the mean energy of the middle 80% of its filled states, over all its element's atoms, and its marks are the means around their 10% and 90% points. Its count includes its share of the bonds, so a formally empty shell has one too.", "Energies are from the Fermi level, and states are counted down to −12 eV, or −17 for Ba 5p. A shell may have gaps between its marks, so its centre is a mean and needn't be a level. Weight in a distant band can pull a mark far out, and the centre too.", "Densities of states are of both spins, and are converged to about 5%, except beside narrow peaks and in dips. Those at the Fermi level are averaged over about 0.1 eV, so beside a steep edge they take in its tail.", "The empty d shell of Ba is projected on for the shares, and not for the counts.", "The d shell of Ba is wide enough to take in part of the neighbours' states, so its weight at the Fermi level can be too high.", "These states are calculated without spin–orbit coupling, which would split Au 5d, Ba 5p and Pt 5d."], "caution": "Some of these results are doubtful; see the notes after them.", "structure": {"cell": {"a": 11.899, "b": 4.556, "c": 12.449, "beta": 117.62}, "sites": [["Ba", "4i", 0.0853, 0, 0.3872], ["Ba", "4i", 0.3041, 0, 0.8663], ["Pt", "4i", 0.426, 0, 0.1923], ["Au", "4i", 0.0398, 0, 0.9122], ["Au", "4i", 0.3665, 0, 0.3808]], "relaxed_in": "r²SCAN", "starting_structure": "a calculated one from the Alexandria database"}, "values": {"filled_shells": {"Ba 5p": {"electrons_per_atom": 6.0, "centre_eV": -13.89, "lower_mark_eV": -14.2, "upper_mark_eV": -13.7}, "Pt 5d": {"electrons_per_atom": 9.5, "centre_eV": -2.44, "lower_mark_eV": -4.6, "upper_mark_eV": -1.5}, "Au 5d": {"electrons_per_atom": 9.8, "centre_eV": -4.48, "lower_mark_eV": -5.2, "upper_mark_eV": -3.2}}, "states_at_the_fermi_level_per_eV_per_atom": 0.39, "mean_states_per_eV_per_atom_in_ranges_from_the_fermi_level": {"−1.5 to 0 eV": 0.39, "−0.3 to 0 eV": 0.33, "0 to 0.3 eV": 0.47, "0 to 1.5 eV": 0.62}, "shares_at_the_fermi_level_percent": {"Ba 5d": 44, "Pt 5d": 10, "Au 5d": 6, "the rest": 41}, "states_at_the_fermi_level_per_eV_per_atom_of_its_element": {"Ba 5d": 0.43, "Pt 5d": 0.19, "Au 5d": 0.055}}, "ground_state": {"method": "r²SCAN", "program": "our DFT code", "energy_above_hull_meV_per_atom": 40, "magnetic_order": "none"}, "notes_on_the_results": {"notes": ["Within 1.5 eV of the Fermi level the density of states, per eV and atom and averaged over about 0.1 eV, is highest (0.89) at the upper end of that range. Within 1.5 eV of the Fermi level it is lowest (0.17) at −0.55 eV.", "The rest of the states lies in shells that aren't named, such as most elements' outer s, or in no orbital, as between the atoms. At the Fermi level it is so large that the named shells are a poor description. Most metals' empty p shells aren't projected on, so their neighbours' counts and shares take in part of that weight."]}, "run_times": {"this_property": ["Our DFT code, r²SCAN single point with density of states, 2 runs (10 atoms, 9×9×9 k-mesh, 16×16×16 k-mesh for the density of states): 3.0 to 3.3 min each on 16 vCPUs (AMD EPYC).", "Of these, the runs added for the analysis of the shells (methods run: r²SCAN) used 48 vCPU-minutes.", "Of these, the runs added for the analysis of the Fermi level (methods run: r²SCAN) used 53 vCPU-minutes.", "A calculation may also rest on runs that weren't added for it."]}}